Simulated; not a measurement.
{"formula": "Sc2Hf5Zr5", "space_group": "C2/m", "property": "orbital make-up of the electronic states", "method": {"name": "r²SCAN, with Löwdin's projections of the states", "program": "our DFT code", "known_error": "In our tests on 61 crystals, our DFT code and VASP agreed within 0.05 eV on a centre and 1 point on a share nine times in ten, but another choice of orbitals often changes a share by 10 to 60% of itself, and typically moves a centre by 0.1 eV, or by 0.3 for an early metal's d and 0.7 for a metal's p."}, "notes": ["Our DFT code projects the states on free atoms' orbitals, made orthogonal by Löwdin's method, and our own script averages over energy, so counts and shares are approximate.", "A shell's centre is the mean energy of the middle 80% of its filled states, over all its element's atoms, and its marks are the means around their 10% and 90% points. Its count includes its share of the bonds, so a formally empty shell has one too.", "Energies are from the Fermi level, and states are counted down to −17 eV. A shell may have gaps between its marks, so its centre is a mean and needn't be a level. Weight in a distant band can pull a mark far out, and the centre too.", "Densities of states are of both spins, and are converged to about 5%, except beside narrow peaks and in dips. Those at the Fermi level are averaged over about 0.1 eV, so beside a steep edge they take in its tail.", "The rest of the states lies in shells that aren't named, such as most elements' outer s, or in no orbital, as between the atoms. Most metals' empty p shells aren't projected on, so their neighbours' counts and shares take in part of that weight.", "The d shell of Sc is wide enough to take in part of the neighbours' states, so its weight in the filled states and at the Fermi level can be too high.", "These states are calculated without spin–orbit coupling, which would split Hf 5d."], "structure": {"cell": {"a": 13.644, "b": 4.495, "c": 10.105, "beta": 116.82}, "sites": [["Sc", "4i", 0.0837, 0, 0.7495], ["Hf", "2a", 0, 0, 0], ["Hf", "4i", 0.17, 0, 0.501], ["Hf", "4i", 0.2473, 0, 0.2527], ["Zr", "2d", 0, 0.5, 0.5], ["Zr", "4i", 0.3337, 0, 0.9968], ["Zr", "4i", 0.4149, 0, 0.7498]], "relaxed_in": "r²SCAN", "starting_structure": "a calculated one from the Alexandria database"}, "values": {"filled_shells": {"Sc 3d": {"electrons_per_atom": 1.7, "centre_eV": -1.22, "lower_mark_eV": -2.7, "upper_mark_eV": -0.2}, "Hf 5d": {"electrons_per_atom": 3.0, "centre_eV": -1.44, "lower_mark_eV": -2.9, "upper_mark_eV": -0.3}, "Zr 4d": {"electrons_per_atom": 3.2, "centre_eV": -1.34, "lower_mark_eV": -2.9, "upper_mark_eV": -0.2}}, "states_at_the_fermi_level_per_eV_per_atom": 1.41, "mean_states_per_eV_per_atom_in_ranges_from_the_fermi_level": {"−1.5 to 0 eV": 1.2, "−0.3 to 0 eV": 1.38, "0 to 0.3 eV": 1.36, "0 to 1.5 eV": 1.25}, "shares_at_the_fermi_level_percent": {"Zr 4d": 39, "Hf 5d": 33, "Sc 3d": 12, "the rest": 17}, "states_at_the_fermi_level_per_eV_per_atom_of_its_element": {"Sc 3d": 0.99, "Hf 5d": 1.1, "Zr 4d": 1.31}}, "ground_state": {"method": "r²SCAN", "program": "our DFT code", "energy_above_hull_meV_per_atom": 97, "magnetic_order": "none"}, "notes_on_the_results": {"notes": ["Within 1.5 eV of the Fermi level the density of states, per eV and atom and averaged over about 0.1 eV, is highest (1.43) at +0.35 eV. Within 1.5 eV of the Fermi level it is lowest (0.95) at +1.35 eV."]}, "run_times": {"this_property": ["Our DFT code, r²SCAN single point with density of states (12 atoms, 9×9×9 k-mesh, 16×16×16 k-mesh for the density of states): 6.5 min on 16 vCPUs (Intel Xeon)."]}}